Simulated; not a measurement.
{"formula": "SrBi2O4", "space_group": "C2/m", "property": "Seebeck coefficient against doping and temperature", "of": {"carriers": "holes"}, "method": {"name": "Boltzmann equation at a constant relaxation time, on HSE06's bands with spin–orbit coupling, as our own script fitted them to its levels and r²SCAN's", "program": "The DFT code and BoltzTraP2 26.3.1", "known_error": "In our only tests with gaps over 1 eV in r²SCAN, on three oxides and TiCoSb, whose gaps reach 2.2 eV, it fell short of all 14 measured coefficients, typically by a third. Our checks add no k-points between the lines that a note describes, so a value can occasionally be off by several times what they show, above all where many bands cross near an edge, as in a supercell."}, "notes": ["Each mass is that of one parabolic band with as many holes and the same conductivity or Seebeck coefficient.", "The values without an axis are for grains of all orientations side by side. In so low a symmetry the axes are the conductivity's principal ones, which are found anew at each doping and temperature.", "While one sign of carrier conducts, the coefficient depends on how the relaxation time changes with energy, and not on its length. The second set of values has scattering in proportion to the density of states, which in doped crystals missed measurements by more, nearly always falling short, and sometimes had the wrong sign.", "Doping only moves the Fermi level in the static crystal's bands, which is crude at 10²¹ per cm³. Phonon drag and polarons are left out, and whether the crystal can be so doped or so heated isn't calculated.", "The remaining notes are on the crystal's structure and ground state.", "Without spin–orbit coupling, a wide gap in r²SCAN+rVV10 of an oxide of Bi is typically within about 10% of the measured edge of absorption.", "With spin–orbit coupling a gap in r²SCAN+rVV10 is usually too narrow, so it needn't be nearer the real one than the gap without."], "caution": "Some of these results are doubtful; see the notes after them.", "structure": {"cell": {"a": 19.22, "b": 4.328, "c": 5.991, "beta": 93.55}, "sites": [["Sr", "4i", 0.2349, 0, 0.2605], ["Bi", "4i", 0.101, 0, 0.812], ["Bi", "4i", 0.4248, 0, 0.7258], ["O", "4i", 0.0914, 0, 0.1713], ["O", "4i", 0.2056, 0, 0.8501], ["O", "4i", 0.3268, 0, 0.5764], ["O", "4i", 0.4057, 0, 0.074]], "relaxed_in": "r²SCAN+rVV10", "starting_structure": "a calculated one from the Materials Project"}, "values": {"net_doping_per_cm3": [1e+18, 1e+19, 1e+20, 1e+21], "seebeck_coefficient_microvolt_per_K": {"300 K": [672, 474, 280, 117], "600 K": [757, 558, 361, 170], "900 K": [792, 594, 396, 199]}, "seebeck_coefficient_with_scattering_by_density_of_states_microvolt_per_K": {"300 K": [611, 413, 219, 59], "600 K": [706, 508, 311, 133], "900 K": [759, 561, 363, 174]}, "seebeck_coefficient_by_axis_microvolt_per_K": {"best conducting": {"300 K": [663, 465, 270, 112], "600 K": [754, 556, 359, 170], "900 K": [788, 590, 391, 194]}, "second": {"300 K": [681, 483, 289, 118], "600 K": [758, 559, 362, 167], "900 K": [796, 598, 400, 204]}, "third": {"300 K": [null, null, null, 148], "600 K": [782, 584, 385, 183], "900 K": [809, 611, 412, 212]}}, "conductivity_over_relaxation_time_1e18_per_ohm_m_s": {"300 K": [0.015, 0.15, 1.5, 13], "600 K": [0.012, 0.12, 1.2, 11], "900 K": [0.0097, 0.097, 0.96, 8.9]}, "conductivity_over_relaxation_time_by_axis_1e18_per_ohm_m_s": {"best conducting": {"300 K": [0.027, 0.26, 2.6, 21], "600 K": [0.02, 0.2, 2.0, 18], "900 K": [0.016, 0.16, 1.6, 15]}, "second": {"300 K": [0.017, 0.17, 1.7, 16], "600 K": [0.014, 0.14, 1.4, 13], "900 K": [0.012, 0.12, 1.2, 11]}, "third": {"300 K": [null, null, null, 1.8], "600 K": [0.0015, 0.015, 0.15, 1.5], "900 K": [0.0013, 0.013, 0.13, 1.3]}}, "fermi_level_below_the_valence_band_top_eV": {"300 K": [-0.14, -0.08, -0.01, 0.08], "600 K": [-0.34, -0.22, -0.1, 0.04], "900 K": [-0.56, -0.38, -0.2, 0.0]}, "conductivity_mass_in_electron_masses": {"300 K": [1.9, 1.9, 1.9, 2.2], "600 K": [2.4, 2.4, 2.4, 2.6], "900 K": [2.9, 2.9, 2.9, 3.2]}, "seebeck_mass_in_electron_masses": {"300 K": [4.0, 4.0, 4.0, 4.3], "600 K": [3.8, 3.8, 3.8, 3.7], "900 K": [3.4, 3.4, 3.4, 3.2]}, "highest_power_factor_over_relaxation_time_1e10_W_per_m_K2_s": {"300 K": 18, "600 K": 31, "900 K": 35}, "doping_at_that_power_factor_per_cm3": {"300 K": 7e+20, "600 K": 9e+20, "900 K": 1e+21}, "seebeck_coefficient_at_that_power_factor_microvolt_per_K": {"300 K": 137, "600 K": 179, "900 K": 199}, "gap_of_these_bands_eV": 3.58}, "ground_state": {"method": "r²SCAN+rVV10", "program": "dft", "energy_above_hull_meV_per_atom": 0, "magnetic_order": "none"}, "notes_on_the_results": {"notes": ["The bands are r²SCAN's, corrected by a fit to HSE06's own levels at 39 k-points. Near the edges the fit misses a point that is left out of it by about 7 meV, on average.", "The bands have a gap of 3.58 eV, against a gap of 2.93 eV in r²SCAN with spin–orbit coupling.", "Within 0.3 eV of their top, the valence bands have maxima at the zone-boundary point k = (1, 0, −0.5) (one valley), at a point near k = (0, 0.38, 0.5) (2 valleys, 0.07 eV lower) and at a point near k = (0.54, 0.37, −0.17) (4 valleys, 0.29 eV lower). Here k is in the reciprocal axes of the conventional cell. Valleys with a barrier of under 15 meV between them count as one. Where two bands cross, the interpolation can make the crossing look like a valley.", "The sums count the calculated bands' states within 1.2 eV of the band edges, with BoltzTraP2's limit on the Fermi function's argument (fd._FD_XMAX) set to 60. For the second set, our script finds the mean squared velocity at each energy in bins of 0.005 meV, on up to eight randomly shifted k-meshes.", "BoltzTraP2 interpolated the bands from 1,496 k-points that symmetry leaves distinct, and misses further points near the edges by about 1 meV. The crystal's lattice planes lie up to 9.6 Å apart, so each k-point near a band edge was put on a line of 16 across the zone, at right angles to those planes. As a check, the sums were repeated with lines of half as many, and with a Fourier series that is smoother from one line to the next, each time with other random shifts. That changes the given tables of Seebeck coefficients and conductivities by 4% or less, with a coefficient's size taken as at least 86 μV/K and at most 500. Any that it changes by over 5%, or doesn't give, is null, as is an axis's coefficient wherever its conductivity is. So is any mass or power factor that rests on one, or itself changes by over 10%, or whose best doping isn't settled.", "The highest power factor is sought among the dopings of 10¹⁷ to 10²¹ per cm³ that give the coefficient the carriers' own sign, and leave the Fermi level within 0.5 eV of the gap. At 900 K it is still rising at one of those limits."]}, "run_times": {"this_property": ["r²SCAN single point, 2 runs (14 atoms): 5 s (36 k-points) and 12 s (160 k-points) on 4 vCPUs (AMD EPYC).", "r²SCAN single point with band energies (14 atoms, 36 k-points, bands at 94 k-points): 14 s on 16 vCPUs (Intel Xeon).", "r²SCAN single point with band energies, 2 runs (14 atoms, 36 k-points): 10 s (bands at 32 k-points) and 10 s (bands at 30 k-points) on 4 vCPUs (AMD EPYC).", "r²SCAN+SOC single point with band energies, 17 runs (14 atoms, 36 k-points): from 28 s (bands at 4 k-points) to 4.3 min (bands at 110 k-points) on 16 vCPUs, summing to 37 min.", "Gaussian-process model of a hybrid's correction to the bands, 3 runs: 3 to 4 s each on 4 vCPUs (Intel Xeon), summing to 10 s.", "HSE06+SOC single point with band energies, 3 runs (14 atoms, 25 k-points, light settings): from 5.0 min to 14 min (both of those: bands at 9 k-points) on 16 vCPUs (AMD EPYC), summing to 25 min.", "BoltzTraP2, band interpolation and Boltzmann transport, 3 runs (14 atoms, 12 bands): from 24 s (756 irreducible k-points) to 38 s (1,496 irreducible k-points) on 4 vCPUs (Intel Xeon), summing to 88 s.", "BoltzTraP2, band interpolation and search for valleys (14 atoms, 12 bands, 405 irreducible k-points): 5 s on 4 vCPUs (Intel Xeon).", "Together these used 17 vCPU-hours."]}}